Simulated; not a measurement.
{"formula": "TiNiRhIn", "space_group": "I-4m2", "property": "electric field gradients and quadrupole couplings", "method": {"name": "r²SCAN", "program": "our DFT code", "known_error": "In our tests on 74 crystals, 83 quadrupole couplings of various elements lay typically 10% from the measured ones, and within 25% four times in five, though small ones can be far off."}, "notes": ["The gradients are for atoms at rest. Vzz is the tensor's principal value of largest size. A coupling is the size of eQVzz/h, for the isotope's tabulated quadrupole moment Q (Stone, IAEA, INDC(NDS)-0833, 2021).", "Spin–orbit coupling is left out, which can move the gradients at and beside In. In our tests it moved some heavy elements' by next to nothing, and Bi's in Bi₂Se₃ by over half.", "The gradient at Ni is less sure than the known error says. In our repeats of gradients over 0.3 × 10²¹ V/m² that passed our other checks, our DFT code's and VASP's sizes differed by over a quarter at 17 of 48 sites of Ni and 12 of 44 of Ir, against 4% of all others."], "caution": "Some of these results are doubtful; see the notes after them.", "values": {"sites": {"Ti": {"Vzz_1e21_V_per_m2": 0.13, "asymmetry": 0.0, "isotope": "49Ti", "quadrupole_coupling_size_MHz": 0.784, "highest_NQR_line_MHz": 0.168}, "Ni": {"Vzz_1e21_V_per_m2": -4.17, "asymmetry": 0.0, "isotope": "61Ni", "quadrupole_coupling_size_MHz": 16.3, "highest_NQR_line_MHz": 8.17}, "Rh": {"Vzz_1e21_V_per_m2": -4.61, "asymmetry": 0.0}, "In": {"Vzz_1e21_V_per_m2": 1.6, "asymmetry": 0.0, "Vzz_axis": "along c", "isotope": "115In", "quadrupole_coupling_size_MHz": 29.8, "highest_NQR_line_MHz": 4.97}}}, "structure": {"cell": {"a": 4.066, "c": 7.156}, "sites": [["Ti", "2a", 0, 0, 0], ["Ni", "2c", 0, 0.5, 0.25], ["Rh", "2d", 0, 0.5, 0.75], ["In", "2b", 0, 0, 0.5]], "relaxed_in": "r²SCAN", "starting_structure": "a calculated one from the Alexandria database"}, "ground_state": {"method": "r²SCAN", "program": "our DFT code", "energy_above_hull_meV_per_atom": 70, "magnetic_order": "none"}, "notes_on_the_results": {"notes": ["By Löwdin's projections, In's p orbital along the axis of Vzz holds 0.91 electrons, and the two across it 0.89 each on average. These counts move charge from anions to cations, so they compare only between sites with like neighbours, and to about 0.03 electron. In our tests an imbalance of under 0.2 electron followed the gradient poorly.", "At Ti, Ni and Rh, a coarser mesh of k-points may change the gradient by up to a quarter, or by 0.04 × 10²¹ V/m² where it is small."]}, "run_times": {"this_property": ["Our DFT code, r²SCAN single point with electric field gradients (4 atoms, 18,000 k-points): 37 s on 16 vCPUs (AMD EPYC).", "Our DFT code, r²SCAN single point with electric field gradients (4 atoms, 6,400 k-points): 47 s on 4 vCPUs (AMD EPYC).", "Our DFT code, r²SCAN single point (4 atoms, 3,456 k-points): 43 s on 4 vCPUs (AMD EPYC).", "Together these used 16 vCPU-minutes."]}}